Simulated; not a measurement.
{"formula": "YCuSi2", "space_group": "P2_1/m", "property": "relaxed structure and formation energy", "method": {"name": "r²SCAN", "program": "dft", "known_error": "On alloys and other crystals with few anions or none in our tests, it missed measured formation enthalpies by 0.05 eV per atom and volumes by 1.5% on average. Its competing phases and elements may have used any of our builds. Put on one zero, their energies agreed within 0.13 meV per atom in nine of ten, but about one magnetic run in fifty ended in another state."}, "notes": ["A learned potential took the relaxation's first steps, and DFT finished it. No distortion of lower symmetry was looked for, except any that an order of spins or orbitals brings, so the crystal may be unstable against one.", "The hull is built from a list of measured and predicted phases of these elements, in the same method. Most of those were relaxed by a learned potential and then loosely by DFT, which in a few left the potential's cell as it was.", "In our tests the cohesive energies of 22 transition metals missed by 0.4 eV per atom on average, and a compound carries its elements' errors in proportion.", "The states at the Fermi level are averaged over about 0.1 eV.", "A label such as Si1 counts that element's sites, in the structure's order.", "The formation energy is relative to hcp Y (ferromagnetic in r²SCAN, unlike the real metal; the moments lower that metal by about 40 meV per Y atom), fcc Cu and diamond Si."], "values": {"formation_energy_eV_per_atom": -0.613, "energy_above_hull_meV_per_atom": 50, "cohesive_energy_eV_per_atom": 4.95, "band_gap_eV": 0.0, "states_at_fermi_level_per_eV_per_atom": 0.16, "unenhanced_sommerfeld_coefficient_mJ_per_K2_per_mol_of_atoms": 0.38, "density_g_per_cm3": 5.14, "volume_Å3_per_atom": 16.86, "magnetic_order": "none", "dimensions_of_bonding": 3, "is_polar": false, "nearest_neighbours_Å": {"Cu–Si": 2.29, "Y–Si": 3.01}, "neighbours": {"Y": "10 Si at 3.01 to 3.38 Å and 4 Cu (2 at 3.05 and 2 at 3.11 Å)", "Cu": "5 Si at 2.29 to 2.41 Å and 4 Y (2 at 3.05 and 2 at 3.11 Å)", "Si1": "1 Cu at 2.29 Å, 2 Si at 2.34 Å and 6 Y at 3.01 to 3.10 Å", "Si2": "4 Cu (1 at 2.38, 2 at 2.39 and 1 at 2.41 Å), 2 Si at 2.66 Å and 4 Y (1 at 3.11, 2 at 3.17 and 1 at 3.38 Å) [2 more Si at 3.01 Å]"}, "shortest_distances_of_other_pairs_Å": {"Cu–Cu": 3.7, "Y–Y": 3.94}, "lowest_mixture_of_other_formulas": [{"formula": "Y2CuSi3", "space_group": "Fmmm", "share_of_atoms": 0.5, "formation_energy_eV_per_atom": -0.8, "structure_is_from": "OQMD"}, {"formula": "YCu2Si2", "space_group": "I4/mmm", "share_of_atoms": 0.417, "formation_energy_eV_per_atom": -0.632, "structure_is_from": "the Materials Project"}, {"formula": "Si", "share_of_atoms": 0.083}], "energy_above_that_mixture_meV_per_atom": 50}, "structure": {"cell": {"a": 4.055, "b": 3.948, "c": 8.629, "beta": 102.39}, "sites": [["Y", "2e", 0.0916, 0.25, 0.2025], ["Cu", "2e", 0.3543, 0.25, 0.6536], ["Si", "2e", 0.4617, 0.25, 0.9253], ["Si", "2e", 0.7816, 0.25, 0.503]], "relaxed_in": "r²SCAN", "before_relaxation": {"source": "a calculated one from the Alexandria database", "space_group": "P2_1/m", "cell": {"a": 4.028, "b": 4.015, "c": 8.66, "beta": 102.47}, "sites": [["Y", "2e", 0.0931, 0.25, 0.2032], ["Cu", "2e", 0.3543, 0.25, 0.655], ["Si", "2e", 0.4628, 0.25, 0.9273], ["Si", "2e", 0.7781, 0.25, 0.5009]]}}, "notes_on_the_results": {"notes": ["Another structure of this formula, one from Alexandria in space group Cmcm, lies 12 meV per atom below the crystal. That structure has a formation energy of −0.625 eV per atom and 16.8 Å³ per atom, and is listed with 8 atoms in its primitive cell. On its own mesh of k-points, that structure's gap is zero in r²SCAN.", "No lower state came from starting with parallel spins.", "It has no gap, as the valence and conduction bands overlap, by at least 0.61 eV."]}, "run_times": {"relaxation_and_ground_state": ["The learned potential PET-MAD, first guess at the structure, which DFT may not use (8 atoms): 16 s on 4 vCPUs (AMD EPYC).", "r²SCAN single point, 4 runs (8 atoms): from 9 s (72 k-points, spin-polarised) to 16 s (252 k-points, spin-polarised, light settings) on 4 vCPUs (AMD EPYC), summing to 50 s.", "r²SCAN single point (8 atoms, 700 k-points): 10 s on 16 vCPUs (AMD EPYC).", "r²SCAN relaxation (8 atoms, 270 k-points, 6 steps): 11 s on 16 vCPUs (AMD EPYC).", "r²SCAN single point with band energies, 3 runs (8 atoms, 336 k-points): from 11 s (bands at 459 k-points) to 22 s (bands at 1,589 k-points) on 16 vCPUs (AMD EPYC), summing to 44 s.", "r²SCAN single point with band energies (8 atoms, 336 k-points, bands at 71 k-points): 22 s on 4 vCPUs (AMD EPYC).", "Together these used 23 vCPU-minutes."]}}